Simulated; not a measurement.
{"formula": "KTl3Br6", "space_group": "P2_1/c", "property": "effective masses", "method": {"name": "r²SCAN+rVV10 without spin–orbit coupling or phonons, as the bare bands' conductivity masses, averaged over each edge's carriers at 300 K", "program": "The DFT code and BoltzTraP2 26.3.1"}, "notes": ["A carrier's mass is the harmonic mean over directions.", "The distance to the next band is the least at one k-point, among the states within 0.1 eV of the edge.", "A density-of-states mass gives the effective density of states at 300 K, and can lie under the conductivity mass where a band isn't parabolic.", "Spin–orbit coupling on its heavy atoms can change the masses markedly.", "Coordinates of k are in the reciprocal axes of the conventional cell.", "The remaining notes are on the crystal's structure and ground state.", "The gap of a halide in r²SCAN+rVV10 is typically 25 to 35% too narrow, by our tests."], "caution": "Some of these results are doubtful; see the notes after them.", "structure": {"cell": {"a": 7.291, "b": 8.509, "c": 12.651, "beta": 120.87}, "sites": [["K", "2a", 0, 0, 0], ["Tl", "2d", 0.5, 0, 0.5], ["Tl", "4e", 0.1952, 0.0964, 0.7462], ["Br", "4e", 0.1354, 0.1595, 0.4554], ["Br", "4e", 0.285, 0.7154, 0.4272], ["Br", "4e", 0.4095, 0.0589, 0.264]], "relaxed_in": "r²SCAN+rVV10", "starting_structure": "a calculated one from the Alexandria database"}, "values": {"electron_mass_mₑ": 10, "electron_masses_by_direction_mₑ": {"at 15° from c": 7.9, "at 15° from the normal to the bc plane": 11, "along b": 13}, "electron_density_of_states_mass_mₑ": 8.9, "effective_density_of_conduction_states_at_300_K_per_cm3": 6.7e+20, "conduction_bottom_at": "Γ", "distance_to_the_next_conduction_band_eV": 0.0, "hole_mass_mₑ": 2.7, "hole_masses_by_direction_mₑ": {"along b": 2.0, "at 6° from the normal to the bc plane": 2.7, "at 6° from c": 4.6}, "hole_density_of_states_mass_mₑ": 4.0, "effective_density_of_valence_states_at_300_K_per_cm3": 2e+20, "valence_top_at": "near k = (0.28, 0, −0.04)", "distance_to_the_next_valence_band_eV": 0.0}, "ground_state": {"method": "r²SCAN+rVV10", "program": "dft", "energy_above_hull_meV_per_atom": 18, "magnetic_order": "none"}, "notes_on_the_results": {"on_the_method": {"known_error": "We have no test on bands as narrow as its electrons', whose masses depend strongly on the functional, and whose real carriers often hop as small polarons, while in our tests the holes' masses of nine semiconductors were 13% off HSE06's."}}, "run_times": {"this_property": ["r²SCAN+rVV10 single point with band energies, 6 runs (20 atoms, 16 k-points): from 10 s (bands at 28 k-points) to 63 s (bands at 320 k-points) on 16 vCPUs (Intel Xeon), summing to 3.4 min.", "r²SCAN+rVV10 single point with band energies (20 atoms, 16 k-points, bands at 1 k-point): 28 s on 4 vCPUs (Intel Xeon).", "BoltzTraP2, band interpolation and Boltzmann transport (20 atoms, 6 bands, 512 irreducible k-points): 12 s on 4 vCPUs (AMD EPYC).", "Together these used 56 vCPU-minutes."]}}